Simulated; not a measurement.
{"film": "amorphous In–Ga–Zn oxide (In:Ga:Zn = 5:1:6)", "defect": "none", "method": "Plane-wave PAW DFT in VASP 6.6.1, with the potentials In_d, Ga_d_GW, Zn, O and H, at 450 eV, in a periodic amorphous cell of about 72 metal atoms, made self-consistent at the one k-point (¼, ¼, ¼). Each run begins with a rough one in PBEsol, which in a charged cell gives a BRMIX warning, as it starts from neutral atoms. Every run is a single point at a structure that r²SCAN relaxed in our DFT code, in a cell that a learned potential had quenched. The O K edge is the absorption of X-rays by one O's 1s electron, in the dipole approximation, as the mean of three polarisations. The cell is made self-consistent, without spin, with a whole 1s electron or half of one taken from that O and from the cell, in the meta-GGA r²SCAN or LAK. With that density held, the empty levels are found at four special k-points. A line's energy is its level, plus the cost in total energy of the whole hole in the same functional, plus one constant for each method, which puts crystalline ZnO's highest peak at 537.6 eV, the median of seven published spectra, which span 1.1 eV. Lines are Gaussians, 1 eV wide at half height, and there are no vibrations or excitations of a second electron. Everything is for 528 to 548 eV. The edge is where the cross-section first reaches 0.25 Mb, the mean energy is weighted by it, and a peak is a maximum that stands out by 3% of the highest. An initial-state shift is the depth of r²SCAN's 1s level with no hole, less the mean in the perfect cell. The O were drawn at random. In, Ga and Zn count as bonded to O within 2.65, 2.35 and 2.5 Å, and to H within 2.45, 2.2 and 2.25, and H to O within 1.3.", "film's_making": "The film is modelled by 7 cubic, periodic and stoichiometric cells of 162 atoms, with no surface and no hydrogen of their own. A learned potential cooled each from a melt, at 10 K/ps from 1,900 to 700 K, at no pressure. 1 more of this film's cells was dropped for beginning to crystallise. r²SCAN relaxed the cells to zero pressure, though a cube keeps a shear stress of about 1 GPa, and aged them: it put a vacancy (neutral, and +2) or a proton at each O, or a hydride beside each metal atom, relaxed, undid that and relaxed again, and kept any form that was over 0.04 eV lower with no O–O or metal–metal bond. A wider search can still find lower ones. A sputtered or ALD film isn't made so, and its structure may differ.", "known_errors": "At three sites in r²SCAN with a whole hole, a 3×3×3 mesh in place of the four k-points changed the cross-section by 1% on average, and moved the edge and peaks by at most 0.1 eV, though a faint peak can come or go. No larger cell was tried, and no second code has repeated a spectrum.", "lab_check": "Six measured peaks of crystalline β-Ga₂O₃, In₂O₃ and Mg(OH)₂ were compared with our nearest ones. On the scale that we had fixed beforehand, from the highest peaks of ZnO and MgO, r²SCAN's with a whole hole were 1.0 eV off on average, or 30% of the peaks' spacing, which misses our bar of 15%. That matched different peaks of MgO, so after seeing the spectra we set the scale here on ZnO alone. On it the miss is 0.5 eV (15%) with a whole hole in either functional, which is no fresh test. Half a hole does as well on the oxides, but gives no separate first peak in the hydroxide. The heights weren't checked, and we found no measured spectrum of a film like these or of a defect.", "series": "O K edges: perfect cells of amorphous In–Ga–Zn oxide (In:Ga:Zn = 5:1:6)", "cell": {"name": "cell 3", "atoms": "In30 Ga6 Zn36 O90", "side_Å": 12.78, "film's_density_g/cm³": 6.14}, "atoms": [{"O": "atom 134", "neighbours_(and_how_many_O_each_metal_has)": "Zn at 1.90 Å (4 O), Zn at 1.91 Å (4 O), Zn at 1.98 Å (4 O)", "initial-state_shift_in_r²SCAN_eV": 0.18, "cross-section_in_Mb_at_every_0.5_eV_from_528_eV": {"r²SCAN, whole hole": "0.00 0.00 0.00 0.00 0.00 0.02 0.06 0.16 0.34 0.58 0.83 0.97 0.99 0.98 1.01 1.06 1.00 0.83 0.61 0.49 0.48 0.48 0.48 0.48 0.45 0.39 0.36 0.33 0.34 0.35 0.38 0.45 0.50 0.45 0.35 0.30 0.30 0.35 0.38 0.37 0.39"}, "peaks_in_eV_(and_Mb)": {"r²SCAN, whole hole": "535.5 (1.06), 544.0 (0.50)", "r²SCAN, half a hole": "533.7 (0.93), 536.0 (1.32), 543.7 (0.58)", "LAK, whole hole": "535.4 (1.00), 544.1 (0.49)"}, "edge_eV": {"r²SCAN, whole hole": 531.78, "r²SCAN, half a hole": 531.62, "LAK, whole hole": 531.62}, "mean_energy_eV": {"r²SCAN, whole hole": 538.3, "r²SCAN, half a hole": 538.44, "LAK, whole hole": 538.2}}, {"O": "atom 160", "neighbours_(and_how_many_O_each_metal_has)": "Zn at 1.91 Å (4 O), Zn at 1.91 Å (4 O), In at 2.04 Å (5 O)", "initial-state_shift_in_r²SCAN_eV": -0.05, "cross-section_in_Mb_at_every_0.5_eV_from_528_eV": {"r²SCAN, whole hole": "0.00 0.00 0.00 0.00 0.01 0.03 0.10 0.23 0.37 0.48 0.71 0.98 1.04 1.01 1.02 0.88 0.77 0.76 0.71 0.69 0.56 0.40 0.36 0.38 0.39 0.39 0.39 0.40 0.40 0.39 0.40 0.41 0.42 0.45 0.42 0.36 0.36 0.38 0.39 0.43 0.44"}, "peaks_in_eV_(and_Mb)": {"r²SCAN, whole hole": "533.9 (1.04), 544.5 (0.45)", "r²SCAN, half a hole": "534.8 (1.10), 544.2 (0.53)", "LAK, whole hole": "533.7 (1.06), 544.5 (0.43)"}, "edge_eV": {"r²SCAN, whole hole": 531.57, "r²SCAN, half a hole": 531.42, "LAK, whole hole": 531.5}, "mean_energy_eV": {"r²SCAN, whole hole": 538.46, "r²SCAN, half a hole": 538.6, "LAK, whole hole": 538.37}}, {"O": "atom 144", "neighbours_(and_how_many_O_each_metal_has)": "Ga at 1.84 Å (4 O), In at 2.21 Å (6 O), In at 2.36 Å (5 O)", "initial-state_shift_in_r²SCAN_eV": 0.04, "cross-section_in_Mb_at_every_0.5_eV_from_528_eV": {"r²SCAN, whole hole": "0.00 0.00 0.00 0.00 0.00 0.02 0.07 0.24 0.56 0.91 1.01 0.96 0.89 0.79 0.73 0.77 0.74 0.74 0.78 0.68 0.50 0.41 0.44 0.52 0.59 0.59 0.52 0.45 0.38 0.33 0.31 0.30 0.27 0.25 0.27 0.32 0.34 0.33 0.33 0.36 0.39"}, "peaks_in_eV_(and_Mb)": {"r²SCAN, whole hole": "532.9 (1.02), 535.5 (0.78), 536.9 (0.78), 540.2 (0.60)", "r²SCAN, half a hole": "533.2 (0.98), 536.8 (1.02), 540.0 (0.75)", "LAK, whole hole": "532.8 (0.98), 537.0 (0.73), 540.2 (0.59)"}, "edge_eV": {"r²SCAN, whole hole": 531.52, "r²SCAN, half a hole": 531.4, "LAK, whole hole": 531.48}, "mean_energy_eV": {"r²SCAN, whole hole": 538.05, "r²SCAN, half a hole": 538.19, "LAK, whole hole": 538.02}}, {"O": "atom 99", "neighbours_(and_how_many_O_each_metal_has)": "Ga at 1.86 Å (4 O), Zn at 1.99 Å (4 O), Zn at 2.05 Å (4 O), Zn at 2.14 Å (4 O)", "initial-state_shift_in_r²SCAN_eV": 0.88, "cross-section_in_Mb_at_every_0.5_eV_from_528_eV": {"r²SCAN, whole hole": "0.00 0.00 0.00 0.00 0.00 0.00 0.01 0.05 0.12 0.22 0.42 0.67 0.91 1.29 1.58 1.54 1.22 0.87 0.67 0.65 0.67 0.61 0.54 0.48 0.43 0.42 0.42 0.38 0.36 0.35 0.33 0.32 0.32 0.31 0.31 0.34 0.37 0.35 0.35 0.37 0.35"}, "peaks_in_eV_(and_Mb)": {"r²SCAN, whole hole": "535.2 (1.61)", "r²SCAN, half a hole": "535.5 (1.78)", "LAK, whole hole": "535.1 (1.54)"}, "edge_eV": {"r²SCAN, whole hole": 532.59, "r²SCAN, half a hole": 532.51, "LAK, whole hole": 532.51}, "mean_energy_eV": {"r²SCAN, whole hole": 538.37, "r²SCAN, half a hole": 538.64, "LAK, whole hole": 538.28}}, {"O": "atom 90", "neighbours_(and_how_many_O_each_metal_has)": "Zn at 1.87 Å (4 O), Zn at 1.87 Å (4 O), Zn at 1.93 Å (4 O)", "initial-state_shift_in_r²SCAN_eV": -0.71, "cross-section_in_Mb_at_every_0.5_eV_from_528_eV": {"r²SCAN, whole hole": "0.00 0.00 0.00 0.00 0.02 0.05 0.12 0.23 0.35 0.44 0.56 0.71 0.78 0.86 0.93 0.92 0.86 0.84 0.78 0.70 0.60 0.56 0.53 0.49 0.47 0.47 0.45 0.42 0.44 0.49 0.48 0.42 0.39 0.38 0.38 0.40 0.45 0.46 0.43 0.40 0.41"}, "peaks_in_eV_(and_Mb)": {"r²SCAN, whole hole": "535.2 (0.94), 542.6 (0.50), 546.3 (0.46)", "r²SCAN, half a hole": "536.4 (1.03), 542.3 (0.61), 546.1 (0.53)", "LAK, whole hole": "535.1 (0.92), 542.6 (0.47), 546.4 (0.45)"}, "edge_eV": {"r²SCAN, whole hole": 531.59, "r²SCAN, half a hole": 531.38, "LAK, whole hole": 531.51}, "mean_energy_eV": {"r²SCAN, whole hole": 538.78, "r²SCAN, half a hole": 538.97, "LAK, whole hole": 538.72}}, {"O": "atom 80", "neighbours_(and_how_many_O_each_metal_has)": "Zn at 1.93 Å (4 O), Zn at 1.96 Å (4 O), In at 2.09 Å (6 O)", "initial-state_shift_in_r²SCAN_eV": -0.67, "cross-section_in_Mb_at_every_0.5_eV_from_528_eV": {"r²SCAN, whole hole": "0.00 0.00 0.00 0.01 0.03 0.08 0.17 0.27 0.45 0.67 0.87 1.01 0.90 0.69 0.59 0.58 0.61 0.66 0.74 0.74 0.67 0.57 0.50 0.46 0.51 0.58 0.59 0.49 0.42 0.41 0.41 0.40 0.38 0.34 0.33 0.36 0.40 0.43 0.42 0.40 0.40"}, "peaks_in_eV_(and_Mb)": {"r²SCAN, whole hole": "533.5 (1.02), 537.2 (0.75), 540.8 (0.60)", "r²SCAN, half a hole": "533.6 (1.02), 537.4 (0.90), 540.6 (0.74)", "LAK, whole hole": "533.5 (1.00), 537.2 (0.73), 540.8 (0.58), 546.5 (0.42)"}, "edge_eV": {"r²SCAN, whole hole": 531.41, "r²SCAN, half a hole": 531.3, "LAK, whole hole": 531.35}, "mean_energy_eV": {"r²SCAN, whole hole": 538.52, "r²SCAN, half a hole": 538.64, "LAK, whole hole": 538.48}}, {"O": "atom 139", "neighbours_(and_how_many_O_each_metal_has)": "Zn at 1.98 Å (4 O), In at 2.10 Å (6 O), In at 2.15 Å (6 O), In at 2.28 Å (6 O)", "initial-state_shift_in_r²SCAN_eV": -0.15, "cross-section_in_Mb_at_every_0.5_eV_from_528_eV": {"r²SCAN, whole hole": "0.00 0.00 0.00 0.00 0.01 0.03 0.10 0.23 0.40 0.61 0.83 0.86 0.83 0.85 0.75 0.55 0.50 0.64 0.78 0.77 0.72 0.62 0.60 0.71 0.74 0.74 0.66 0.49 0.39 0.33 0.29 0.27 0.28 0.31 0.31 0.29 0.28 0.29 0.32 0.38 0.44"}, "peaks_in_eV_(and_Mb)": {"r²SCAN, whole hole": "533.3 (0.87), 537.1 (0.78), 540.3 (0.75), 544.7 (0.32)", "r²SCAN, half a hole": "534.2 (0.92), 537.4 (0.92), 540.4 (1.00), 544.2 (0.38)", "LAK, whole hole": "534.4 (0.84), 537.1 (0.76), 540.4 (0.70), 544.7 (0.31)"}, "edge_eV": {"r²SCAN, whole hole": 531.56, "r²SCAN, half a hole": 531.43, "LAK, whole hole": 531.52}, "mean_energy_eV": {"r²SCAN, whole hole": 538.41, "r²SCAN, half a hole": 538.55, "LAK, whole hole": 538.4}}, {"O": "atom 86", "neighbours_(and_how_many_O_each_metal_has)": "Ga at 1.86 Å (4 O), Zn at 1.99 Å (4 O), Zn at 1.99 Å (4 O), In at 2.24 Å (6 O)", "initial-state_shift_in_r²SCAN_eV": 0.14, "cross-section_in_Mb_at_every_0.5_eV_from_528_eV": {"r²SCAN, whole hole": "0.00 0.00 0.00 0.00 0.00 0.01 0.04 0.10 0.20 0.39 0.70 0.94 0.91 0.74 0.66 0.69 0.74 0.82 0.89 0.91 0.88 0.81 0.76 0.75 0.67 0.53 0.42 0.37 0.36 0.36 0.37 0.40 0.41 0.40 0.38 0.39 0.38 0.37 0.41 0.44 0.43"}, "peaks_in_eV_(and_Mb)": {"r²SCAN, whole hole": "533.7 (0.97), 537.5 (0.91), 544.1 (0.42)", "r²SCAN, half a hole": "533.8 (0.92), 537.4 (1.16), 543.8 (0.49), 547.3 (0.51)", "LAK, whole hole": "533.6 (0.92), 537.3 (0.87), 544.1 (0.41)"}, "edge_eV": {"r²SCAN, whole hole": 532.17, "r²SCAN, half a hole": 532.06, "LAK, whole hole": 532.08}, "mean_energy_eV": {"r²SCAN, whole hole": 538.84, "r²SCAN, half a hole": 539.1, "LAK, whole hole": 538.79}}], "mean_spectrum_of_those_atoms": {"cross-section_in_Mb_at_every_0.5_eV_from_528_eV": {"r²SCAN, whole hole": "0.00 0.00 0.00 0.00 0.01 0.03 0.08 0.19 0.35 0.54 0.74 0.89 0.91 0.90 0.91 0.87 0.80 0.77 0.74 0.70 0.64 0.56 0.53 0.53 0.53 0.52 0.48 0.42 0.38 0.38 0.37 0.37 0.37 0.36 0.35 0.34 0.36 0.37 0.38 0.40 0.41", "r²SCAN, half a hole": "0.00 0.00 0.00 0.01 0.03 0.07 0.13 0.23 0.35 0.52 0.70 0.83 0.87 0.90 0.96 0.99 0.99 0.97 0.95 0.90 0.79 0.71 0.69 0.68 0.68 0.66 0.59 0.52 0.49 0.46 0.45 0.45 0.43 0.41 0.40 0.40 0.41 0.42 0.43 0.44 0.45", "LAK, whole hole": "0.00 0.00 0.00 0.00 0.01 0.04 0.10 0.21 0.38 0.57 0.76 0.89 0.89 0.88 0.88 0.84 0.76 0.73 0.71 0.67 0.60 0.53 0.51 0.52 0.52 0.50 0.46 0.41 0.37 0.37 0.36 0.36 0.36 0.35 0.34 0.34 0.35 0.36 0.37 0.39 0.40"}, "peaks_in_eV_(and_Mb)": {"r²SCAN, whole hole": "533.8 (0.91)", "r²SCAN, half a hole": "535.9 (0.99)", "LAK, whole hole": "533.7 (0.90)"}, "edge_eV": {"r²SCAN, whole hole": 531.71, "r²SCAN, half a hole": 531.61, "LAK, whole hole": 531.64}, "mean_energy_eV": {"r²SCAN, whole hole": 538.47, "r²SCAN, half a hole": 538.64, "LAK, whole hole": 538.41}}, "run_times": ["r²SCAN ground state, with core levels and field gradients, in VASP (162 atoms): 588 s on 16 vCPUs (AMD EPYC).", "r²SCAN single point with a core hole, and its absorption at that density, in VASP, 8 runs (162 atoms): 1,156 to 2,497 s each on 16 vCPUs (AMD EPYC, Intel Xeon).", "r²SCAN single point with half a core hole, and its absorption at that density, in VASP, 8 runs (162 atoms): 1,404 to 2,837 s each on 16 vCPUs (AMD EPYC, Intel Xeon).", "LAK single point with a core hole, and its absorption at that density, in VASP, 8 runs (162 atoms): 1,304 to 3,325 s each on 16 vCPUs (AMD EPYC, Intel Xeon).", "LAK ground state, with core levels and field gradients, in VASP (162 atoms): 673 s on 16 vCPUs (AMD EPYC)."]}